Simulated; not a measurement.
{"formula": "BaMn2O3", "space_group": "Immm", "property": "surface energy and band edges", "of": {"face": "(0 1 0)", "termination": "BaMn2O3, with BaMn2O3 at 2.19 Å beneath it as cut"}, "method": {"name": "r²SCAN+U (U = 1.7 eV on Mn) on a slab, with HSE06 for the band edges that are marked so", "program": "dft", "known_error": "Magnets with a gap are untested, and on ten faces of other crystals ionisation energies were on average 0.8 eV too low in r²SCAN and 0.4 eV off in HSE06, and up to 1.7 and 1.1 too low. No slab in those tests had a U."}, "notes": ["The slab was started in the crystal's magnetic order, and no other was tried at the face.", "The moments are sizes, for each element's outermost atoms, however deep those lie. Each is within a sphere whose radius is about 0.4 of its atom's shortest bond, so a change in that bond at the face changes the value by that alone.", "The cut breaks 10.3 Ba–O (2.81 to 2.83 Å) and 10.3 Mn–O (2.20 Å) bonds per nm², for the two new faces together.", "With a U, the d or f electrons at a face may have several states, and no other was sought.", "The slab is bare and stoichiometric. A learned potential (PET-OMat) chose its cut and starting positions, from which r²SCAN+U relaxed it, with its middle held. A reconstruction may have been missed.", "The remaining notes are on the crystal's structure and ground state.", "In our tests on oxides of divalent Mn or Ni, the gap in r²SCAN with a U was mostly too narrow, by up to 1.8 eV.", "r²SCAN+U can choose the wrong magnetic order, or give one to a crystal that really has none."], "caution": "The crystal's structure or ground state is in some doubt; see the notes after the results.", "structure": {"cell": {"a": 3.546, "b": 4.381, "c": 10.973}, "sites": [["Ba", "2a", 0, 0, 0], ["Mn", "4i", 0, 0, 0.312], ["O", "2c", 0.5, 0.5, 0], ["O", "4j", 0.5, 0, 0.2043]], "relaxed_in": "r²SCAN+U (U = 1.7 eV on Mn)", "starting_structure": "a measured one from the Crystallography Open Database", "slab": {"atoms": 96, "thickness_A": 17.5, "surface_cell": {"a": 7.09, "b": 10.97, "gamma": 90.0}}}, "values": {"surface_energy_J_per_m2": 0.81, "ionisation_energy_eV": 3.6, "electron_affinity_eV": 1.73, "ionisation_energy_hse06_eV": 4.09, "electron_affinity_hse06_eV": 1.4, "gap_at_face_eV": 1.87, "tensile_surface_stress_averaged_over_directions_N_per_m": 2.2, "outer_atoms_move_out_from_slab_middle_A": {"O": {"least": -0.21, "greatest": 0.02}, "Ba": -0.11, "Mn": -0.04}, "moment_within_spheres_of_topmost_atoms_μB": {"Mn": 3.96}, "their_moment_within_spheres_in_the_crystal_μB": {"Mn": 4.03}}, "ground_state": {"method": "r²SCAN+U", "program": "dft", "energy_above_hull_meV_per_atom": 0, "magnetic_order": "antiferromagnetic"}, "notes_on_the_results": {"notes": ["The remaining notes are on the crystal's structure and ground state.", "In its magnetic order, a distortion strains the crystal by up to 0.4%, which is averaged out in the structure that is given."]}, "run_times": {"this_property": ["The learned potential PET-OMat, first guess at the structure, which DFT may not use (12 atoms): 11 s on 4 vCPUs (AMD EPYC).", "The learned potential PET-OMat, screening and relaxations of candidate slabs, 3 runs (at most 96 atoms): from 23 s (1 face) to 2.4 min (13 faces) on 16 vCPUs (Intel Xeon), summing to 3.5 min.", "r²SCAN+U relaxation in a fixed cell, 6 runs (spin-polarised, cell with vacuum): from 16 s (24 atoms, 9 k-points, 4 steps) to 3.1 min (60 atoms, 9 k-points, 4 steps) on 16 vCPUs, summing to 8.1 min.", "r²SCAN+U single point, 9 runs (spin-polarised, cell with vacuum): from 17 s (36 atoms, 16 k-points) to 69 s (96 atoms, 6 k-points) on 16 vCPUs, summing to 5.5 min.", "r²SCAN+U single point, 4 runs (spin-polarised): from 17 s (24 atoms, 9 k-points, cell with vacuum) to 39 s (12 atoms, 66 k-points) on 4 vCPUs, summing to 1.8 min.", "r²SCAN+U single point with band energies, 3 runs (spin-polarised, cell with vacuum): from 2.1 min (60 atoms, 12 k-points, bands at 20 k-points) to 3.7 min (96 atoms, 6 k-points, bands at 14 k-points) on 16 vCPUs (Intel Xeon), summing to 8.7 min.", "r²SCAN+U single point with band energies (12 atoms, 36 k-points, bands at 1 k-point, spin-polarised): 13 s on 4 vCPUs (Intel Xeon).", "HSE06 single point with band energies (12 atoms, 36 k-points, bands at 1 k-point, spin-polarised): 21 s on 16 vCPUs (AMD EPYC).", "HSE06 single point, 3 runs (spin-polarised, cell with vacuum): from 2.1 min (24 atoms, 9 k-points) to 4.4 min (60 atoms, 4 k-points) on 16 vCPUs (Intel Xeon), summing to 8.8 min.", "Together these used 9.4 vCPU-hours.", "These runs were for 3 cuts of its faces together."]}}